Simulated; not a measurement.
{"formula": "Ca2RuB10", "space_group": "Pbam", "property": "magnetic ground state among collinear orders", "method": {"name": "r²SCAN", "program": "dft", "known_error": "On metals with no moment on V to Ni or in an f shell in our tests, it told rightly whether a magnet has a net moment or is an antiferromagnet in 4 of 7, gave moments to 7 of 18 that have no magnetic order, and made weak magnets' moments several times too large. Its competing phases and elements may have used any of our builds. Put on one zero, their energies agreed within 0.13 meV per atom in nine of ten, but about one magnetic run in fifty ended in another state."}, "notes": ["The moments are spins alone, and a site's is that within a sphere whose radius is about 0.4 of its atom's shortest bond.", "r²SCAN can give a metal moments that are too large, or that the real one lacks, and can choose the wrong order."], "caution": "Some of these results are doubtful; see the notes after them.", "values": {"magnetic_order": "antiferromagnetic", "kind_of_order_is_decided_in_this_method": true, "net_moment_μB_per_formula_unit": 0.0, "site_moments_μB": {"Ru": [0.46, -0.46]}, "list_of_orders": [{"order": "the ground state's order (spins opposed in all of the Ru–Ru pairs at 4.19 Å, all at 5.71 Å and half at 6.40 Å)", "energy_meV_per_magnetic_atom": -24}, {"order": "spins opposed in all of the Ru–Ru pairs at 4.19 Å, none at 5.71 Å and none at 6.40 Å", "energy_meV_per_magnetic_atom": -16.5}, {"order": "spins opposed in all of the Ru–Ru pairs at 4.19 Å, none at 5.71 Å and all at 6.40 Å", "energy_meV_per_magnetic_atom": -15.8}, {"order": "spins opposed in all of the Ru–Ru pairs at 4.19 Å, none at 5.71 Å and half at 6.40 Å", "energy_meV_per_magnetic_atom": -15.7}, {"order": "parallel spins", "energy_meV_per_magnetic_atom": 0}]}, "structure": {"cell": {"a": 5.698, "b": 11.454, "c": 4.191}, "sites": [["Ca", "4g", 0.2055, 0.3633, 0], ["Ru", "2b", 0, 0, 0.5], ["B", "4h", 0.0524, 0.1913, 0.5], ["B", "4h", 0.1178, 0.5445, 0.5], ["B", "4h", 0.1415, 0.698, 0.5], ["B", "8i", 0.2169, 0.119, 0.1982]], "relaxed_in": "r²SCAN", "starting_structure": "a calculated one from the Alexandria database"}, "ground_state": {"method": "r²SCAN", "program": "dft", "energy_above_hull_meV_per_atom": 104}, "notes_on_the_results": {"notes": ["By their coarse meshes of k-points, the list's energies can be several meV off.", "Spins are opposed in all of the Ru–Ru pairs at 4.19 Å and in all at 5.70 Å. The spins form (101) layers 1.7 Å apart, two up and two down.", "This is the lowest state found from nine collinear starts. The list's distances and energies, per Ru, are from rougher runs with fewer k-points, on the structure relaxed from parallel spins. With the two compared states relaxed and with the full k-points, this state lies 28 meV per Ru below parallel spins. The list leaves out further states, from −3.5 up.", "The ground state leaves out spin–orbit coupling, which is strong on Ru, and can change or remove the moments, and with them the order and any gap."]}}